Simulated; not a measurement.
{"film": "HfN", "face": "HfN(100)", "precursor": "Hf(N(CH3)2)3Cp", "co_reactants": ["NH3", "H2"], "abbreviations": {"CpH": "cyclopentadiene, C5H6", "Cp": "cyclopentadienyl, C5H5"}, "about": "A calculated cycle of thermal atomic layer deposition (ALD), in growth on one face of the film itself, so it says nothing of nucleation on another material. Its values are calculated, and use a measurement only where they say so. The precursor and the process may never have been tried, and volatility wasn't calculated. * marks an adsorbed species, (g) a gas and (s) a solid. Formulas show which atoms are joined, and no multiple bonds.", "caveat": "In rev-vdW-DF2's tests of this slab with Cl, CO and an adatom, a finer k-mesh than the energies' moved an energy of adsorption by up to 0.02 eV (1.1%), a wider cell (where the site was the same) by 0.01 eV (0.6%), and more held layers by 0.07 eV (3.0%), where the percentages are of those energies' mean size. Its low work function can bring the program's warning of density in the vacuum, but 7.5 Å more vacuum moved the energies of NH₃, NH₂ and Br by at most 0.001 eV (0.1% of their binding). Vibrations are taken on a rigid slab, so by the reduced mass the stretch of a bond to one of its N, other than H's, can be a quarter or more too low.", "series": ["Thermal ALD on HfN(100) with NH3 and then H2, in which the metal's precursor changes", "Thermal ALD on HfN(100) from Hf(N(CH3)2)3Cp, in which the co-reactant changes", "Thermal ALD from Hf(N(CH3)2)3Cp and NH3 and then H2, in which the film or its face changes"], "conditions": "Hf(N(CH3)2)3Cp at 10 Pa for 2 s, then NH3 at 100 Pa for 10 s, then H2 at 100 Pa for 10 s, each followed by 5 s in vacuum.", "method": {"slab": "The slab was cut from the crystal at rev-vdW-DF2's lattice (a = 4.529 Å), and is 6.9 Å thick, with its lowest 50% of atoms held and Hf and N outermost. In rev-vdW-DF2 it had the lowest surface energy of 6 endings with the film's own formula, of 6 low-index faces that aren't polar, each in its smallest cell.", "dft": "Plane-wave PAW DFT in our DFT code. Each adsorbed fragment and each step was calculated alone on a slab about 11 to 14 Å wide. Learned potentials proposed poses and paths, and rev-vdW-DF2 gave the structures and the adsorbates' harmonic vibrations. r²SCAN+rVV10, optB88-vdW and RPBE are single points on those. optB88-vdW is close kin to rev-vdW-DF2, so their agreement shows little. RPBE has no dispersion, and can leave a molecule unbound on those structures, which acts as a false barrier to its landing, so its kinetics means little for bulky precursors.", "network": "The steps were listed by rule: the loss of each ligand, the scissions of small fragments, chosen transfers of H and of ligands, and the ways to volatile products. A step outside that list may be faster. A metal complex or silane that any of our cycles doses is taken only in the pose in which it lands, even where a step makes it on the face. Some have a form that is lower by 0.2 to about 2 eV, so such a step can be far too slow. A larger ligand breaks down only by the one or two routes that a rough search with the learned potential PET-MAD found easiest, and takes H in one order. That choice matters: for one Ru precursor, adding other cycles' carbon fragments cut the growth 7 to 600 times, and the precursor's own deposition thousands of times. On a nitride the metal can also take one NH3, or a fragment of it, which may have fewer H as ligands leave. It keeps that while its other ligands leave in one assumed order. The metal and its N then join a nitride as at a kink, bare or with one adsorbed O, or in the further run with one halogen, and nitrides can grow in every run. No N bridges two adsorbed metal atoms, and the slab's own N can be bonded to, but leaves only by way of the solid. An amine or a hydrazine gives the metal N only by breaking on the face. For crowding, species with only N, H and the metal count as a co-reactant's, whichever reactant brought their N.", "rates": "Harmonic transition-state theory, on the adsorbates' own modes less a saddle's lowest, with those under 50 cm⁻¹ raised to that, and ideal gases with their full entropy. There's no tunnelling, and equivalent paths count once. Diffusion and a molecule's landing in its adsorbed state are assumed to have no barrier. An atom joins or leaves a solid, with no barrier, as a bare adatom. On a flat face a lone one usually lies well above the solid, so the last ligand may leave more easily at a real step or island. A metal atom can also do so with one of the face's O, as at a kink, and in a further run with one halogen. Either can give etching, which may or may not be real. Where DFT's layers of a compound film's own elements, or of Al or Zn, gather into islands, atoms also pass straight between those and the solids, which can speed etching as well as growth, though a step's values are a lone adatom's. Other atoms first have to leave theirs.", "simulation": "Our own mean-field rate equations, with 15 sites a nm² and nothing fitted to measurements, ran from the clean face for up to 100 cycles. Residues can go on building up for thousands, so even a growth that isn't marked as still changing may later fall, or stop. By-products never return, one with a metal, Si or B but no C or H leaves no faster than its vapour pressure in that functional allows (where it isn't also a reactant, and the calculated solids and 100 Pa of O2 can make it up; RPBE's is often many powers of ten above the others', and can give false etching), and the face keeps its structure. In a cycle, residues stay on top and block the face, and a solid that their chemical potentials favour is only noted. The precursor was also run by itself, on the steps that all its cycles on this face share, and once more with its metal's carbides, nitrides, oxides and phosphides free to grow and one atomic layer of the film within reach. Any carbon of its own can also become graphite, with no barrier, in a third such run, and in no other. In those three its own O, and its N except on a nitride, are crowded as its other fragments are. No other solid has a surface of its own, so the model can miss the growth of an oxide that ends a real window. The cycles ended sooner only where they repeated exactly, or were very slow to integrate. Any others are marked as still changing if their deposit varied by over 5% plus 0.005 atoms a nm² in the last 30, unless they swing. A swing's mean can depend on the time steps. The metal and each calculated compound of the film's two elements can grow, with no barrier to nucleation or to mixing, though a bare metal atom reaches a compound only through its pure solid, and one atomic layer of the earlier film can react in each cycle, or in the whole of a reactant's run by itself. Many windows rest on that depth. Bare foreign adatoms that are under 1e-20 a site name no solid, unless the face also holds islands of them, or bare carbon chains.", "crowding": "A fragment's binding weakens as in DFT's layers of it, or of one with the same two or more atoms other than H, and steeply beyond the densest, which a small cell can make too sharp for a large ligand. Any other, and NH3, is raised by the layer's spreading pressure times its van der Waals footprint, and if it's volatile by at most its binding. Any attraction in DFT's layers is left out, unless single atoms gather into islands. A gas with a calculated vapour pressure counts as volatile above 1e-4 Pa, a sharp switch that can itself start or stop the growth. Only this cycle's own layers lend their curves, so another cycle on this face may crowd the same fragment differently. A molecule that may lie on top of the layer takes almost no room, so one that evaporates slowly can pile up past a layer. A metal complex's saddle is raised as its reactants are, and any other by the mean of its two sides. There are no hydrogen bonds between unlike species, so NH3 and H2O are hindered too much. In 5678 of our rev-vdW-DF2 calculations of a fragment or a saddle in a layer of another, made after this rule was chosen, the mean rise was 0.52 eV, and 0.80 eV by this rule, whose mean error was 0.50 eV (77% of the rises' mean size). 40% of those layers were of O, CO, Cl or F, and 75% on pure metals. A full layer can jam, since a step's products need their whole size in it, which can give a false lack of growth. Growth can be very sensitive to those sizes: making one residue 7% smaller cut one cycle's a hundredfold, and giving fragments that differ only in H their own sizes, in place of one, moved some onsets by over 200 K, in several functionals alike. The model also assumes that H crowds only H, that bare metal atoms crowd only each other, that a co-reactant's own O, N, halogen, Si, B, Al or Zn species crowd only each other (but for O beside a halide or oxide precursor), and that all the rest crowd each other. In DFT's layers those groups do crowd each other. The assumption stands in for a real layer's defects and for reactions on top of it, so the groups' amounts can add up to more than a real face holds. One further run has a single group. Where a layer was calculated in two cells, and its lone fragment binds more strongly in the wider one than in the narrower, that gain is left out, as is any smaller repulsion."}, "checks_against_measurements": ["This model missed our pass mark against published processes (70% of each outcome right, and temperatures within 50 K, better than guessing their median and 75% in order). So did an earlier version, whose cases guided its changes. It ran at its own doses, on flat faces, and is fitted to no case, but wasn't built blind to any. Growth counted, self-limited or not, at any temperature that the paper tried, unless one foreign solid stayed favoured. The figures are rev-vdW-DF2's. Its new cases are too few for a pass. Of 6 processes that grew the metal, it grew it in 3, but all of those are just old cases with one more dose. In 6 that grew an oxide or a nitride, it grew no metal, but nothing else either. For 7 precursors, its temperatures of decomposition were a mean 219 K from the published ones (42% of the absolute temperature; +162 K with its sign), or 120 K (23%; +40 K) if their carbon can become graphite, against 85 K for guessing their median. Many of the published ones are only upper bounds, and one is disputed. On the old cases, which are no test of the changes, it grew the metal in 19 of the 24 that did (RPBE in 4, and rev-vdW-DF2 in 2 if every adsorbate crowds every other), and wrongly in 3 of the 11 that didn't. It was off by 78 K (16%; +58 K) in 18 lowest reported temperatures of growth, against 47 K for guessing, and by 267 K (50%; +255 K) in 8 of decomposition, or 126 K (24%; +37 K) with graphite, against 86 K. Temperatures outside 50 to 650 °C count as those ends, and without graphite 9 of the 15 precursors didn't decompose below 650 °C. Most of the processes that grew the metal burn the ligands of Ru, Rh or Ir, and none confirms the model's growth from a chloride, or of a silicide or an aluminide.", "The model also missed our pass mark on published processes for Co, Cu, Ni, Pt, W and four nitrides, with no silicide or aluminide among them. They were listed beforehand, but the model was then changed after runs on closely related cycles, and a few weren't calculated. In rev-vdW-DF2 it grew the metal in 13 of 15 that did (7 if every adsorbate crowds every other, and 4 in RPBE), though two of those were only a Cu precursor's own decomposition. The count stayed at 13 until more of nitrogen's steps were added, which made it 14, but that came after these results had been seen, so the gain is no test. It grew the metal in just 2 of 12 more that had been set aside as poorer tests. It grew a conducting nitride in 2 of 10 that did, and only from 450 °C. Of 28 that gave an oxide, another nitride or nothing, it wrongly grew the conductor in 11 (4 with that crowding), and nothing in 14. With O₂ or O₃ as the only co-reactant, all 12 processes of Co, Cu, Ni and W really gave oxides, but it gave the metal in 7. It was off by a mean 122 K (23% of the absolute temperature; +89 K with its sign) in 11 lowest reported temperatures of growth, most of all on the nitrides, against 79 K for guessing their median. In 11 temperatures of decomposition, many only bounds and none on Cu or Ni, it was off by 264 K (51%; +264 K), or 135 K (26%; +84 K) with graphite, against 66 K. Those figures count as 650 °C the 2 that didn't grow below that, and the 7 that didn't decompose (1 with graphite).", "Against the tabulated enthalpies of 26 whole reactions of 12 precursors (halides, carbonyls and RuO₄), for each molecule of precursor, the mean absolute error was 1.57 eV (47% of the mean size) in rev-vdW-DF2, 1.59 (47%) in r²SCAN+rVV10, 1.94 (57%) in optB88-vdW and 1.76 (52%) in RPBE. Every one was too far uphill in every method, so the methods' spread doesn't show this error. VASP repeated three of them in all but RPBE, and was a further 0.05 to 0.36 eV uphill (2% to 13% of the error). In rev-vdW-DF2, 93 differences between them of over 0.3 eV (5.1 on average) were 15% off, and 95% had the right sign. So rev-vdW-DF2 missed our pass mark (0.5 eV and 15%). For 3 that burn two precursors' ligands, the mean absolute error was 5.53 eV (8.9% of the mean size) in rev-vdW-DF2, 4.46 (7.1%) in r²SCAN+rVV10, 5.67 (9.1%) in optB88-vdW and 4.88 (7.8%) in RPBE. So rev-vdW-DF2 missed our pass mark (the same).", "Against 15 barriers of small molecules on Ru, Rh, Ir and NiAl, derived from measurements (three are those of functionals that match molecular beams, one of them RPBE), the mean absolute error was 0.41 eV (46% of the mean size) in rev-vdW-DF2, 0.50 (55%) in r²SCAN+rVV10, 0.35 (39%) in optB88-vdW and 0.16 (18%) in RPBE. On average rev-vdW-DF2 put the 7 from the gas 0.56 eV (77%) too low, the 5 splittings on the surface 0.29 eV (31%) too low and the 3 recombinations 0.28 eV (22%) too high. In rev-vdW-DF2, 29 differences between them of over 0.2 eV (0.87 on average) were 58% off, and 86% had the right sign. So rev-vdW-DF2 missed our pass mark (0.2 eV and 25%, with differences under 50% off and 85% right in sign). RPBE met it. Trends between faces are barely tested. No measured case had a halogen, a precursor or a large ligand, or was on Mo or a silicide.", "Against 9 binding energies of H, O and small molecules on Ru, Rh and Ir, derived from measurements, the mean absolute error was 0.33 eV (29% of the mean size) in rev-vdW-DF2, 0.49 (43%) in r²SCAN+rVV10, 0.33 (29%) in optB88-vdW and 0.29 (25%) in RPBE. In rev-vdW-DF2, all of them were too strong. RPBE's error is mostly that of NH₃ and two alkanes, which it binds too weakly or not at all. In rev-vdW-DF2, 7 differences between them of over 0.2 eV (0.61 on average) were 25% off, and 100% had the right sign. So rev-vdW-DF2 missed our pass mark (0.2 eV and 25%, with differences under 50% off and 85% right in sign). Trends between faces are barely tested. No measured case had a halogen, a precursor or a large ligand, or was on Mo or a compound."], "this_network": {"fragments": 101, "steps": {"with a saddle": 178, "with no saddle on their lowest proposed path": 4, "with an estimated top": 17}, "layers": 15}, "how_steps_are_given": "Each functional's list is the reaction energy and the barrier (electronic, in eV), and log10 of the rate constant per second at 200, 300 and 400 °C. All are for the bare face, and count from reactants that lie apart, so crowding changes them. A rate is the constant times each reactant's coverage, and a landing's is for one site at its dose's pressure. The bonds and the prefactor are rev-vdW-DF2's, and the prefactor goes with the electronic barrier at 300 °C. The lists of fastest steps rank only scissions, chosen transfers and desorption, and not additions or most other reverse steps, which may be faster.", "cycle": {"simulation": "rev-vdW-DF2's at 450 °C", "outcome": "self-limited growth, off the film's composition", "its last cycle's balance for each Hf atom, to two figures, without traces but with side reactions, which an endless supply of gas can make huge": "Hf(N(CH3)2)3Cp(g) + 1900 NH3(g) → 0.28 Hf3N4(s) + 0.17 HfN(s) + 0.86 CpH(g) + 0.053 CH3CHCH2(g) + 0.15 CH3NCH2(g) + 1.2 C2H4(g) + 0.33 C2H2(g) + 2.9 HCN(g) + 2900 H2(g) + 970 N2(g) + 0.25 CH3(g)", "route": "One closed route along that cycle's net flows, for one unit of Hf3N4. Others run beside it, so its net reaction needn't be the balance. On balance this route takes up no H2.", "net": {"reaction": "3 Hf(N(CH3)2)3Cp(g) + 4 NH3(g) → Hf3N4(s) + 3 CpH(g) + 9/2 C2H4(g) + 9 HCN(g) + 18 H2(g)", "electronic energy, and free energy at 200, 300 and 400 °C with each gas at 1 bar, in eV": {"rev-vdW-DF2": [21.57, -1.0, -4.7, -8.42], "r²SCAN+rVV10": [24.03, 1.46, -2.24, -5.96], "optB88-vdW": [20.77, -1.8, -5.5, -9.22], "RPBE": [19.13, -3.44, -7.15, -10.87]}, "agreement": "The functionals agree on the sign at 300 °C, where they differ by up to 4.91 eV, or 100% of its mean size."}, "doses": [{"dose": "Hf(N(CH3)2)3Cp", "sum": "3 Hf3N4(s) + 3 Hf(N(CH3)2)3Cp(g) → 12 HfN(s) + 3 cyclo[CCHCHCHCH]* + 9/2 C2H4(g) + 9 HCN(g) + 15 H2(g)", "steps": [{"step": "Hf(N(CH3)2)3Cp(g) → Hf(N(CH3)2)3(Cp)*", "times": "3", "rev-vdW-DF2": [-2.34, 0.0, 3.6, 3.6, 3.5], "r²SCAN+rVV10": [-2.99, 0.0, 3.6, 3.6, 3.5], "optB88-vdW": [-2.65, 0.0, 3.6, 3.6, 3.5], "RPBE": [0.85, 0.85, -16.0, -14.1, -12.8]}, {"step": "Hf(N(CH3)2)3(Cp)* → Hf(N(CH3)2)2(Cp)* + N(CH3)2*", "times": "3", "note": "Its top isn't a converged saddle, but is held where a learned potential's was.", "rev-vdW-DF2": [-0.96, 0.02, 12.0, 12.0, 12.0], "r²SCAN+rVV10": [-1.02, 0.0, 12.4, 12.4, 12.3], "optB88-vdW": [-0.97, 0.01, 12.1, 12.1, 12.1], "RPBE": [-1.52, 0.01, 12.1, 12.1, 12.1], "log10_prefactor": 12.2}, {"step": "Hf(N(CH3)2)2(Cp)* → Hf(N(CH3)2)(Cp)* + N(CH3)2*", "times": "3", "rev-vdW-DF2": [0.09, 0.91, 4.3, 6.0, 7.1], "r²SCAN+rVV10": [-0.01, 0.89, 4.6, 6.2, 7.3], "optB88-vdW": [0.05, 0.86, 4.9, 6.4, 7.5], "RPBE": [-0.35, 0.66, 7.0, 8.2, 9.0], "bonds_at_the_saddle": "Hf–N 3.63 Å", "log10_prefactor": 14.0}, {"step": "Hf(N(CH3)2)(Cp)* → Hf(Cp)* + N(CH3)2*", "times": "3", "rev-vdW-DF2": [1.18, 1.66, -4.2, -1.1, 1.0], "r²SCAN+rVV10": [1.08, 1.72, -4.9, -1.7, 0.5], "optB88-vdW": [1.13, 1.63, -3.9, -0.9, 1.2], "RPBE": [0.46, 1.56, -3.1, -0.3, 1.7], "bonds_at_the_saddle": "Hf–N 3.41 Å", "log10_prefactor": 13.4}, {"step": "Hf(Cp)* → Hf(cyclo[CCHCHCHCH])* + H*", "times": "3", "rev-vdW-DF2": [-0.05, 1.2, 1.4, 3.3, 4.7], "r²SCAN+rVV10": [-0.31, 1.16, 1.8, 3.6, 4.9], "optB88-vdW": [-0.17, 1.21, 1.3, 3.2, 4.6], "RPBE": [0.17, 1.58, -2.7, -0.1, 1.8], "bonds_at_the_saddle": "C–H 1.62 Å", "log10_prefactor": 13.8}, {"step": "Hf(cyclo[CCHCHCHCH])* → Hf* + cyclo[CCHCHCHCH]*", "times": "3", "note": "Its top is the highest of several saddles.", "rev-vdW-DF2": [1.5, 1.96, -7.5, -4.0, -1.5], "r²SCAN+rVV10": [1.47, 1.97, -7.6, -4.1, -1.6], "optB88-vdW": [1.38, 1.86, -6.5, -3.1, -0.8], "RPBE": [1.81, 2.41, -12.3, -7.9, -4.8], "bonds_at_the_saddle": "Hf–C 4.13 Å", "log10_prefactor": 13.2}, {"step": "N(CH3)2* → CH3NCH2* + H*", "times": "9", "rev-vdW-DF2": [0.17, 0.8, 4.2, 5.6, 6.5], "r²SCAN+rVV10": [-0.11, 0.85, 3.7, 5.1, 6.1], "optB88-vdW": [0.03, 0.78, 4.5, 5.8, 6.7], "RPBE": [0.11, 0.99, 2.2, 3.9, 5.1], "bonds_at_the_saddle": "C–H 2.09 Å", "log10_prefactor": 12.6}, {"step": "CH3NCH2* → CH3NCH* + H*", "times": "9", "rev-vdW-DF2": [0.15, 0.7, 6.7, 7.8, 8.6], "r²SCAN+rVV10": [0.14, 0.77, 6.0, 7.3, 8.1], "optB88-vdW": [0.09, 0.72, 6.6, 7.7, 8.5], "RPBE": [0.15, 0.82, 5.4, 6.7, 7.7], "bonds_at_the_saddle": "C–H 1.69 Å", "log10_prefactor": 14.0}, {"step": "CH3NCH* → CH2NCH* + H*", "times": "9", "rev-vdW-DF2": [0.57, 1.24, 1.2, 3.1, 4.6], "r²SCAN+rVV10": [0.29, 1.16, 1.9, 3.8, 5.1], "optB88-vdW": [0.43, 1.17, 1.9, 3.7, 5.1], "RPBE": [0.64, 1.39, -0.5, 1.8, 3.4], "bonds_at_the_saddle": "C–H 1.83 Å", "log10_prefactor": 14.0}, {"step": "CH2NCH* → HCN* + CH2*", "times": "9", "rev-vdW-DF2": [-0.11, 0.81, 5.3, 6.7, 7.7], "r²SCAN+rVV10": [-0.41, 0.72, 6.2, 7.4, 8.3], "optB88-vdW": [-0.22, 0.75, 5.9, 7.2, 8.1], "RPBE": [-0.2, 0.82, 5.1, 6.6, 7.6], "bonds_at_the_saddle": "N–C 1.93 Å", "log10_prefactor": 13.8}, {"step": "HCN* → HCN(g)", "times": "9", "rev-vdW-DF2": [1.82, 1.82, -2.2, 1.1, 3.4], "r²SCAN+rVV10": [2.22, 2.22, -6.5, -2.4, 0.4], "optB88-vdW": [1.94, 1.94, -3.4, 0.0, 2.5], "RPBE": [1.29, 1.29, 3.5, 5.7, 7.3], "log10_prefactor": 17.1}, {"step": "2 CH2* → C2H4*", "times": "9/2", "rev-vdW-DF2": [-0.79, 0.81, 4.5, 6.1, 7.1], "r²SCAN+rVV10": [-0.55, 1.11, 1.4, 3.5, 4.9], "optB88-vdW": [-0.7, 0.87, 3.9, 5.6, 6.7], "RPBE": [-0.85, 0.92, 3.4, 5.1, 6.3], "bonds_at_the_saddle": "C–C 2.32 Å", "log10_prefactor": 13.2}, {"step": "C2H4* → C2H4(g)", "times": "9/2", "rev-vdW-DF2": [0.98, 0.98, 5.9, 7.7, 8.9], "r²SCAN+rVV10": [1.46, 1.46, 0.8, 3.5, 5.3], "optB88-vdW": [1.14, 1.14, 4.2, 6.3, 7.7], "RPBE": [0.53, 0.53, 10.7, 11.7, 12.3], "log10_prefactor": 16.3}, {"step": "2 H* → H2*", "times": "15", "rev-vdW-DF2": [0.57, 1.15, 0.9, 3.0, 4.5], "r²SCAN+rVV10": [0.92, 1.37, -1.5, 1.1, 2.9], "optB88-vdW": [0.73, 1.28, -0.5, 1.8, 3.5], "RPBE": [0.76, 1.35, -1.2, 1.3, 3.0], "bonds_at_the_saddle": "H–H 1.17 Å", "log10_prefactor": 13.1}, {"step": "H2* → H2(g)", "times": "15", "rev-vdW-DF2": [0.15, 0.15, 12.4, 12.5, 12.6], "r²SCAN+rVV10": [0.22, 0.22, 11.7, 11.9, 12.1], "optB88-vdW": [0.16, 0.16, 12.3, 12.5, 12.5], "RPBE": [-0.05, 0.0, 13.0, 13.1, 13.1], "log10_prefactor": 13.9}, {"step": "Hf* → Hf(s)", "times": "3", "reaction_energy_eV": {"rev-vdW-DF2": -2.29, "r²SCAN+rVV10": -2.27, "optB88-vdW": -2.17, "RPBE": -2.42}}, {"step": "Hf3N4(s) → 3 HfN(s) + N*", "times": "4", "reaction_energy_eV": {"rev-vdW-DF2": 1.29, "r²SCAN+rVV10": 1.35, "optB88-vdW": 1.24, "RPBE": 0.97}}, {"step": "3/4 Hf(s) + N* → 1/4 Hf3N4(s)", "times": "4", "reaction_energy_eV": {"rev-vdW-DF2": -3.38, "r²SCAN+rVV10": -3.3, "optB88-vdW": -3.26, "RPBE": -2.89}}]}, {"dose": "NH3", "sum": "12 HfN(s) + 3 cyclo[CCHCHCHCH]* + 4 NH3(g) → 4 Hf3N4(s) + 3 CpH(g) + 3 H2(g)", "steps": [{"step": "NH3(g) → NH3*", "times": "4", "rev-vdW-DF2": [-1.07, 0.0, 5.3, 5.2, 5.2], "r²SCAN+rVV10": [-1.17, 0.0, 5.3, 5.2, 5.2], "optB88-vdW": [-1.11, 0.0, 5.3, 5.2, 5.2], "RPBE": [-0.59, 0.0, 5.3, 5.2, 5.2]}, {"step": "NH3* → NH2* + H*", "times": "4", "rev-vdW-DF2": [-0.43, 1.02, 2.7, 4.3, 5.4], "r²SCAN+rVV10": [-0.74, 0.99, 3.0, 4.5, 5.6], "optB88-vdW": [-0.59, 1.06, 2.3, 4.0, 5.2], "RPBE": [-0.46, 1.06, 2.2, 3.9, 5.1], "bonds_at_the_saddle": "N–H 1.46 Å", "log10_prefactor": 13.3}, {"step": "cyclo[CCHCHCHCH]* + H* → (Cp)*", "times": "3", "rev-vdW-DF2": [-0.37, 1.23, -0.8, 1.6, 3.2], "r²SCAN+rVV10": [-0.07, 1.41, -2.7, 0.0, 1.9], "optB88-vdW": [-0.23, 1.33, -1.8, 0.7, 2.5], "RPBE": [-0.3, 1.27, -1.2, 1.2, 2.9], "bonds_at_the_saddle": "C–H 1.68 Å", "log10_prefactor": 12.4}, {"step": "(Cp)* + H* → CpH*", "times": "3", "rev-vdW-DF2": [0.61, 1.42, -2.8, -0.2, 1.7], "r²SCAN+rVV10": [0.62, 1.52, -3.9, -1.1, 0.9], "optB88-vdW": [0.63, 1.44, -3.0, -0.4, 1.5], "RPBE": [0.65, 1.5, -3.7, -0.9, 1.0], "bonds_at_the_saddle": "C–H 1.68 Å", "log10_prefactor": 12.3}, {"step": "CpH* → CpH(g)", "times": "3", "rev-vdW-DF2": [1.72, 1.72, -0.3, 2.8, 5.0], "r²SCAN+rVV10": [2.26, 2.26, -6.1, -1.9, 1.0], "optB88-vdW": [1.93, 1.93, -2.5, 1.0, 3.5], "RPBE": [0.63, 0.63, 11.4, 12.5, 13.1], "log10_prefactor": 18.0}, {"step": "NH2* → NH* + H*", "times": "8", "rev-vdW-DF2": [0.66, 1.87, -4.5, -1.3, 0.9], "r²SCAN+rVV10": [0.42, 1.88, -4.6, -1.5, 0.8], "optB88-vdW": [0.47, 1.81, -3.8, -0.8, 1.4], "RPBE": [0.33, 1.72, -2.9, 0.0, 2.0], "bonds_at_the_saddle": "N–H 1.61 Å", "log10_prefactor": 15.1}, {"step": "2 NH* → NH2* + N*", "times": "4", "rev-vdW-DF2": [0.31, 0.72, 5.0, 6.1, 6.9], "r²SCAN+rVV10": [0.36, 0.76, 4.6, 5.8, 6.7], "optB88-vdW": [0.39, 0.82, 3.9, 5.3, 6.2], "RPBE": [0.72, 1.11, 0.9, 2.7, 4.0], "bonds_at_the_saddle": "N–H 1.33 Å, N–H 1.31 Å", "log10_prefactor": 12.5}, {"step": "3 HfN(s) + N* → Hf3N4(s)", "times": "4", "reaction_energy_eV": {"rev-vdW-DF2": -1.29, "r²SCAN+rVV10": -1.35, "optB88-vdW": -1.24, "RPBE": -0.97}}, {"step": "2 H* → H2*", "times": "3", "values": "as above"}, {"step": "H2* → H2(g)", "times": "3", "values": "as above"}]}]}, "competing_reactions": {"fastest_steps_of_each_reactant_and_ligand": {"Hf(N(CH3)2)3(Cp)*": [{"step": "Hf(N(CH3)2)3(Cp)* → Hf(N(CH3)2)2(Cp)* + N(CH3)2*", "values": "as above"}, {"step": "Hf(N(CH3)2)3(Cp)* → Hf(cyclo[CCHCHCHCH])(N(CH3)2)3* + H*", "rev-vdW-DF2": [-1.26, 0.8, 6.7, 7.8, 8.6], "r²SCAN+rVV10": [-1.48, 0.7, 7.7, 8.7, 9.3], "optB88-vdW": [-1.4, 0.82, 6.5, 7.7, 8.5], "RPBE": [-1.69, 0.61, 8.8, 9.5, 10.1], "bonds_at_the_saddle": "C–H 1.55 Å", "log10_prefactor": 14.9}, {"step": "Hf(N(CH3)2)3(Cp)* → Hf(CH3NCH2)(N(CH3)2)2(Cp)* + H*", "rev-vdW-DF2": [-0.85, 1.14, 2.6, 4.4, 5.7], "r²SCAN+rVV10": [-1.12, 1.15, 2.5, 4.3, 5.6], "optB88-vdW": [-0.94, 1.12, 2.8, 4.6, 5.8], "RPBE": [-1.12, 1.21, 1.8, 3.8, 5.2], "bonds_at_the_saddle": "C–H 1.75 Å", "log10_prefactor": 14.4}, {"step": "Hf(N(CH3)2)3(Cp)* → Hf(N(CH3)2)3Cp(g)", "rev-vdW-DF2": [2.34, 2.34, -1.4, 2.7, 5.6], "r²SCAN+rVV10": [2.99, 2.99, -8.4, -3.0, 0.8], "optB88-vdW": [2.65, 2.65, -4.7, 0.0, 3.3], "RPBE": [-0.85, 0.0, 13.0, 13.1, 13.1], "log10_prefactor": 23.3}], "NH3*": [{"step": "NH3* + NH* → 2 NH2*", "rev-vdW-DF2": [-1.08, 0.0, 13.0, 13.1, 13.1], "r²SCAN+rVV10": [-1.15, 0.0, 13.0, 13.1, 13.1], "optB88-vdW": [-1.06, 0.0, 13.0, 13.1, 13.1], "RPBE": [-0.8, 0.0, 13.0, 13.1, 13.1], "bonds_at_the_saddle": "N–H 1.41 Å, N–H 1.25 Å", "log10_prefactor": 13.1}, {"step": "NH3* + N* → NH2* + NH*", "rev-vdW-DF2": [-1.4, 0.0, 13.0, 13.1, 13.1], "r²SCAN+rVV10": [-1.51, 0.0, 13.0, 13.1, 13.1], "optB88-vdW": [-1.45, 0.0, 13.0, 13.1, 13.1], "RPBE": [-1.52, 0.0, 13.0, 13.1, 13.1], "bonds_at_the_saddle": "N–H 1.44 Å, N–H 1.26 Å", "log10_prefactor": 13.1}, {"step": "N(CH3)2* + NH3* → HN(CH3)2* + NH2*", "rev-vdW-DF2": [0.01, 0.01, 10.0, 10.2, 10.3], "r²SCAN+rVV10": [-0.01, 0.0, 10.3, 10.4, 10.5], "optB88-vdW": [0.01, 0.01, 10.1, 10.2, 10.4], "RPBE": [0.22, 0.22, 7.8, 8.4, 8.8], "bonds_at_the_saddle": "N–H 1.31 Å, N–H 1.33 Å", "log10_prefactor": 10.3}, {"step": "NH3* → NH3(g)", "rev-vdW-DF2": [1.07, 1.07, 4.5, 6.3, 7.5], "r²SCAN+rVV10": [1.17, 1.17, 3.4, 5.4, 6.7], "optB88-vdW": [1.11, 1.11, 4.1, 5.9, 7.2], "RPBE": [0.59, 0.59, 9.6, 10.5, 11.1], "log10_prefactor": 15.7}, {"step": "NH3* → NH2* + H*", "values": "as above"}], "H2*": [{"step": "H2* → H2(g)", "values": "as above"}, {"step": "H2* → 2 H*", "rev-vdW-DF2": [-0.57, 0.58, 6.6, 7.4, 8.0], "r²SCAN+rVV10": [-0.92, 0.45, 7.9, 8.6, 9.0], "optB88-vdW": [-0.73, 0.55, 6.9, 7.7, 8.2], "RPBE": [-0.76, 0.58, 6.5, 7.4, 8.0], "bonds_at_the_saddle": "H–H 1.17 Å", "log10_prefactor": 12.5}], "N(CH3)2*": [{"step": "N(CH3)2* + NH3* → HN(CH3)2* + NH2*", "values": "as above"}, {"step": "N(CH3)2* → CH3NCH2* + H*", "values": "as above"}], "(Cp)*": [{"step": "(Cp)* → cyclo[CCHCHCHCH]* + H*", "rev-vdW-DF2": [0.37, 1.6, -3.6, -0.8, 1.1], "r²SCAN+rVV10": [0.07, 1.48, -2.3, 0.2, 2.0], "optB88-vdW": [0.23, 1.56, -3.1, -0.5, 1.4], "RPBE": [0.3, 1.57, -3.2, -0.5, 1.3], "bonds_at_the_saddle": "C–H 1.68 Å", "log10_prefactor": 13.2}]}, "the_precursor_alone": {"about": "One dose and purge of the precursor on the clean face at 400 °C, in rev-vdW-DF2's simulation.", "gases_given_off_less_taken_up_per_nm2": {"H2(g)": 13, "HCN(g)": 6.1, "C2H4(g)": 3.3, "Hf(N(CH3)2)3Cp(g)": -2.9, "CH3NCH2(g)": 1.5, "CH3(g)": 0.31, "CH4(g)": 0.073}, "left_on_each_nm2": {"Hf(cyclo[CCHCHCHCH])*": 2.3, "CN*": 1.0, "cyclo[CCHCHCHCH]*": 0.55, "Hf*": 0.54}, "one_of_its_routes": "Hf(N(CH3)2)3Cp(g) → Hf(cyclo[CCHCHCHCH])* + 3 CH3NCH2(g) + 2 H2(g)", "steps": [{"step": "Hf(N(CH3)2)3Cp(g) → Hf(N(CH3)2)3(Cp)*", "values": "as above"}, {"step": "Hf(N(CH3)2)3(Cp)* → Hf(N(CH3)2)2(Cp)* + N(CH3)2*", "values": "as above"}, {"step": "Hf(N(CH3)2)2(Cp)* → Hf(N(CH3)2)(Cp)* + N(CH3)2*", "values": "as above"}, {"step": "Hf(N(CH3)2)(Cp)* → Hf(Cp)* + N(CH3)2*", "values": "as above"}, {"step": "Hf(Cp)* → Hf(cyclo[CCHCHCHCH])* + H*", "values": "as above"}, {"step": "N(CH3)2* → CH3NCH2* + H*", "times": "3", "values": "as above"}, {"step": "CH3NCH2* → CH3NCH2(g)", "times": "3", "rev-vdW-DF2": [1.97, 1.97, -3.6, 0.0, 2.5], "r²SCAN+rVV10": [2.43, 2.43, -8.5, -4.1, -1.0], "optB88-vdW": [2.15, 2.15, -5.5, -1.6, 1.1], "RPBE": [1.34, 1.34, 3.1, 5.5, 7.2], "log10_prefactor": 17.3}, {"step": "2 H* → H2*", "times": "2", "values": "as above"}, {"step": "H2* → H2(g)", "times": "2", "values": "as above"}]}, "by_thermodynamics": {"about": "Each reactant's most favourable overall reaction by itself or with the film, whatever its rate, among the calculated solids and this network's gases, by rev-vdW-DF2's free energy at 300 °C.", "Hf(N(CH3)2)3Cp": {"reaction": "5 HfN(s) + Hf(N(CH3)2)3Cp(g) → 2 Hf3N4(s) + 21/4 C(s) + 23/4 CH4(g)", "electronic energy, and free energy at 200, 300 and 400 °C with each gas at 1 bar, in eV": {"rev-vdW-DF2": [-6.93, -9.89, -10.41, -10.92], "r²SCAN+rVV10": [-7.93, -10.89, -11.41, -11.92], "optB88-vdW": [-7.21, -10.17, -10.69, -11.2], "RPBE": [-5.91, -8.87, -9.39, -9.9]}, "agreement": "The functionals agree on the sign at 300 °C, where they differ by up to 2.02 eV, or 19% of its mean size."}, "NH3": {"reaction": "3 HfN(s) + NH3(g) → Hf3N4(s) + 3/2 H2(g)", "electronic energy, and free energy at 200, 300 and 400 °C with each gas at 1 bar, in eV": {"rev-vdW-DF2": [-0.07, -0.45, -0.47, -0.5], "r²SCAN+rVV10": [-0.35, -0.73, -0.75, -0.77], "optB88-vdW": [-0.27, -0.65, -0.67, -0.69], "RPBE": [0.44, 0.06, 0.04, 0.02]}, "agreement": "The functionals disagree on the sign at 300 °C, where they differ by up to 0.79 eV, or 164% of its mean size."}, "H2": "none"}, "decomposition_in_the_gas": {"method": "Single points in Gaussian bases in our DFT code, on PBE0-D3(BJ) structures, for the single steps that a search with the learned potential OrbMol-v2 found likeliest. Saddles have transition-state theory's rates, and bonds that break without one a ceiling, from rejoining at every collision. The rates are for 10 Pa of the vapour in 100 Pa of N2, and are forward ones alone, so less is lost where the products rejoin. Surfaces, chains and routes of several steps aren't counted, and can be far faster. Against 5 measured rates of silanes' and aluminium alkyls' eliminations at high pressure, the rates were off by a mean factor of 18.1 in ωB97M-V, 19.8 in PBE0-D3(BJ) and 86.0 in r²SCAN-D4. As free-energy barriers, in ωB97M-V, 8 differences between them of over 0.2 eV (0.68 on average) were 29% off, and 100% had the right sign. So ωB97M-V missed our pass mark (tenfold, with differences under 50% off and 85% right in sign). No transition metal's rate was checked, nor the slowing at low pressure. These rates aren't in the simulation.", "Hf(N(CH3)2)3Cp": {"fastest_at_400_°C": "Hf(N(CH3)2)3Cp → Hf(CH3NCH2)(N(CH3)2)Cp + HN(CH3)2", "log10 of the calculated channels' forward rate per second at 200, 300 and 400 °C": {"ωB97M-V": [-5.3, -1.1, 1.3], "PBE0-D3(BJ)": [-4.9, -0.8, 2.1], "r²SCAN-D4": [-5.4, -1.2, 1.8], "ωB97M(2)": [-5.5, -1.2, 1.6]}}, "NH3": {"fastest_at_400_°C": "NH3 → NH2 + H", "log10 of a ceiling on the calculated channels' forward rate per second at 200, 300 and 400 °C": {"ωB97M-V": [-38.2, -29.6, -23.6], "PBE0-D3(BJ)": [-36.8, -28.6, -22.7], "r²SCAN-D4": [-36.3, -28.1, -22.3], "ωB97M(2)": [-38.4, -29.8, -23.8], "CCSD(T)": [-37.9, -29.4, -23.5]}}, "H2": {"fastest_at_400_°C": "H2 → 2 H", "log10 of a ceiling on the calculated channels' forward rate per second at 200, 300 and 400 °C": {"ωB97M-V": [-39.8, -31.6, -25.8], "PBE0-D3(BJ)": [-38.0, -30.1, -24.5], "r²SCAN-D4": [-39.4, -31.3, -25.6], "ωB97M(2)": [-39.8, -31.6, -25.8], "CCSD(T)": [-40.2, -31.9, -26.1]}}}}, "simulated_growth": {"about": "Simulated every 25 °C. Growth is the metal's atoms a nm² in the last cycle, and counts from 0.15. It's unlimited, as in chemical vapour deposition, if it's over 30 or if a dose of the precursor by itself still deposits over a quarter as much after 200 to 1,900 s of it, on the shared steps, which lack any traps or routes that this cycle's add. That deposit may then still be changing, by tenfold or more. What one reactant deposits otherwise is named at about that share, and etching is a net loss of the metal. Such rates assume an endless supply of gas. Self-limited growth needn't be saturated, since the cycle may clear the residues that stop a reactant by itself. A window is where growth is self-limited, the metal's share of the deposit is within 9 at.% of the film's, the precursor doesn't go on depositing with its residues, and no foreign solid is named. One is named only if it's favoured at the end of every dose (in unlimited growth, of the precursor's), among the elements and the incomplete set of compounds, nearly all binary, that were calculated. The face also has to hold over one atom a nm² of each of its foreign elements, even if only in whole ligands, so a solid may be favoured within a window too. Of several, the one that gains most for each of its atoms is named, though another may be more stable. Here a deposit with over 7 N for 6 Hf is off the film's composition too, since Hf3N4 would otherwise count as HfN. Wherever growth passed those tests as self-limited, up to five cycles were also run with the precursor's dose 100 times as long, and likewise with that of any co-reactant with Al or Zn. The precursor's part of a deposit is its metal, and that co-reactant's is all the rest. Unless that part was then under 4.5 atoms a nm², or under 7.5 times the usual growth, whole runs followed with the dose 10 and 100 times as long, and one that swings gives its mean. A rise from one length to the next is steep if each usual dose's length adds over 0.15 atoms a nm², and over a quarter of the usual growth. Growth doesn't count as self-limited where that part passes 45 atoms a nm² (80 for the precursor on a metal, with a co-reactant of Si or B, or with one of Al or Zn where the precursor alone deposits under 0.15) with or after a steep rise, even if it then levels off. Where the hundredfold dose gave under 45, but over 13.5 and over 22.5 times the usual growth, a dose 1,000 times as long was run too, which counts only if its own rise is steep. All those runs start from the clean face, which a longer dose can poison sooner, so a rise can be missed. The amounts are given up to 400 °C, and not for the further runs. All four functionals put every checked deposition from a halide, a carbonyl or RuO4 too far uphill, by about half of its enthalpy's mean size, so a lack of growth, or etching, may be false even where they agree.", "doubt": "On a nitride the model has only some of the states through which a real cycle may run, and the metal has to lose its halogens and organic ligands before it joins the film. That can decide the outcome, so a lack of growth may be false. In rev-vdW-DF2 a deposit of another composition grows at 450 to 500 °C, which doesn't count as the film. At 450 °C the solids gain 1.3 N for each Hf. What the precursor deposits by itself may be the film, or a solid that would soon cover the face, though it grows at this face's rates. The precursor's carbon has no sink in the model's main runs, so any that stays shuts the face, and limits the growth by assumption. A lack of deposition by the precursor alone, or a window's upper end, is therefore no sign that it's stable. In the other limit, if its carbon can also become graphite with no barrier, which may be too easy, the precursor alone first goes on depositing at 500 °C in rev-vdW-DF2. Only bare C atoms and chains become graphite, so any other fragments can jam the face, and delay that by over 100 K. Near or below the simulated amounts of NH2*, DFT's layers rebuild the face or react, so their saturation is unsure, and a real face may go on reacting.", "rev-vdW-DF2": {"outcomes": {"50 to 150 °C": "no growth of HfN", "175 to 275 °C": "no growth of HfN, with solid C favoured", "300 to 425 °C": "no growth of HfN", "450 to 500 °C": "self-limited growth, off the film's composition", "525 to 575 °C": "self-limited growth; a dose converts or removes nearly all of the main solid within reach, so the amounts may depend on that assumed depth", "600 to 625 °C": "unlimited growth, with solid HfC favoured; a dose converts or removes nearly all of the main solid within reach, so the amounts may depend on that assumed depth", "650 °C": "unlimited growth, with solid HfC favoured"}, "°C": [100, 150, 200, 250, 300, 350, 400], "Hf in a cycle": [0, 0, 0.0079, 0.035, 0.046, 0.029, 0.053], "N in a cycle": [0.011, 0, 0.011, 0.046, 0.061, 0.039, 0.07], "Hf from the precursor alone, with no sink for its carbon": [0, 0, 0, 0, 0, 0, 0], "Hf from the precursor alone, if its residues can form solids, and its carbon graphite, with no barrier": [0, 0, 0, 0, 0, 0, 0], "still_changing_in_the_last_cycle": "175 °C", "C left in broken ligands by its first dose": [1.6, 2.0, 0.094, 0.67, 4.8, 12, 15], "at_400_°C_where_the_cycles_give_no_growth": {"left_on_each_nm2": {"cyclo[CCHCHCHCH]*": 2.5}, "most_limiting_step": "(Cp)* + H* → CpH*, in the dose and purge of Hf(N(CH3)2)3Cp. Its barrier on the bare face is 1.42 eV. Made ten times faster both ways, it raises the growth a few cycles later from 0.053 to 0.49, the most of 46 tried that pile up no residue. Over the last 20 of 200 more cycles the mean growth is 0.49 with that haste, and 0.053 without."}}, "r²SCAN+rVV10": {"outcomes": {"50 to 200 °C": "no growth of HfN", "225 to 400 °C": "no growth of HfN, with solid C favoured", "425 °C": "no growth of HfN", "450 to 525 °C": "self-limited growth, off the film's composition", "550 °C": "self-limited growth, off the film's composition; a dose converts or removes nearly all of the main solid within reach, so the amounts may depend on that assumed depth", "575 to 600 °C": "self-limited growth; a dose converts or removes nearly all of the main solid within reach, so the amounts may depend on that assumed depth", "625 °C": "self-limited growth; a dose converts or removes nearly all of the main solid within reach, so the amounts may depend on that assumed depth; the precursor by itself deposits more if its residues can form HfC", "650 °C": "unlimited growth, with solid HfC favoured; a dose converts or removes nearly all of the main solid within reach, so the amounts may depend on that assumed depth; the precursor by itself deposits more if its residues can form HfC"}, "°C": [100, 150, 200, 250, 300, 350, 400], "Hf in a cycle": [0, 0, 0, 0.058, 0.12, 0.13, 0.082], "N in a cycle": [0, 0, 0, 0.077, 0.16, 0.17, 0.11], "Hf from the precursor alone, with no sink for its carbon": [0, 0, 0, 0, 0, 0, 0], "Hf from the precursor alone, if its residues can form solids, and its carbon graphite, with no barrier": [0, 0, 0, 0, 0, 0, 0], "C left in broken ligands by its first dose": [4.3, 4.2, 3.3, 2.7, 2.9, 9.2, 11], "at_400_°C_where_the_cycles_give_no_growth": {"left_on_each_nm2": {"cyclo[CCHCHCHCH]*": 2.2, "CN*": 0.52}, "most_limiting_step": "CpH* → CpH(g), in the dose and purge of H2. Its barrier on the bare face is 2.26 eV. Made ten times faster both ways, it raises the growth a few cycles later from 0.082 to 0.12, the most of 43 tried that pile up no residue. Over the last 20 of 200 more cycles the mean growth is 0.17 with that haste, and 0.082 without."}}, "optB88-vdW": {"outcomes": {"50 to 175 °C": "no growth of HfN", "200 to 350 °C": "no growth of HfN, with solid C favoured", "375 to 450 °C": "no growth of HfN", "475 °C": "self-limited growth, off the film's composition", "500 °C": "self-limited growth", "525 to 550 °C": "self-limited growth; a dose converts or removes nearly all of the main solid within reach, so the amounts may depend on that assumed depth", "575 to 600 °C": "unlimited growth, with solid HfC favoured; a dose converts or removes nearly all of the main solid within reach, so the amounts may depend on that assumed depth", "625 to 650 °C": "unlimited growth, with solid HfC favoured"}, "°C": [100, 150, 200, 250, 300, 350, 400], "Hf in a cycle": [0, 0, 0.021, 0.077, 0.073, 0.042, 0.038], "N in a cycle": [0.0091, 0, 0.028, 0.1, 0.097, 0.055, 0.049], "Hf from the precursor alone, with no sink for its carbon": [0, 0, 0, 0, 0, 0, 0], "Hf from the precursor alone, if its residues can form solids, and its carbon graphite, with no barrier": [0, 0, 0, 0, 0, 0, 0], "C left in broken ligands by its first dose": [3.1, 3.0, 1.0, 1.8, 6.8, 12, 12], "at_400_°C_where_the_cycles_give_no_growth": {"left_on_each_nm2": {"cyclo[CCHCHCHCH]*": 2.5, "CN*": 0.059}, "most_limiting_step": "(Cp)* + H* → CpH*, in the dose and purge of Hf(N(CH3)2)3Cp. Its barrier on the bare face is 1.44 eV. Made ten times faster both ways, it raises the growth a few cycles later from 0.038 to 0.18, the most of 51 tried that pile up no residue. Over the last 20 of 200 more cycles the mean growth is 0.21 with that haste, and 0.038 without."}}, "RPBE": {"outcomes": {"50 to 125 °C": "no growth of HfN", "150 °C": "no growth of HfN; a dose converts or removes nearly all of the main solid within reach, so the amounts may depend on that assumed depth", "175 to 425 °C": "no growth of HfN", "450 to 600 °C": "no growth of HfN; a dose converts or removes nearly all of the main solid within reach, so the amounts may depend on that assumed depth", "625 °C": "no growth of HfN", "650 °C": "no growth of HfN; a dose converts or removes nearly all of the main solid within reach, so the amounts may depend on that assumed depth"}, "°C": [100, 150, 200, 250, 300, 350, 400], "Hf in a cycle": [0, 0, 0, 0, 0, 0, 0], "N in a cycle": [0, 0.019, 0, 0, 0, 0, 0], "Hf from the precursor alone, with no sink for its carbon": [0, 0, 0, 0, 0, 0, 0], "Hf from the precursor alone, if its residues can form solids, and its carbon graphite, with no barrier": [0, 0, 0, 0, 0, 0, 0], "C left in broken ligands by its first dose": [0, 0, 0, 0, 0, 0, 0], "at_400_°C_where_the_cycles_give_no_growth": {"left_on_each_nm2": {}}}, "rev-vdW-DF2, if every adsorbate crowds every other": {"50 to 200 °C": "no growth of HfN", "225 to 250 °C": "no growth of HfN, with solid C favoured", "275 to 300 °C": "no growth of HfN", "325 to 425 °C": "self-limited growth, off the film's composition, with solid C favoured", "450 °C": "self-limited growth, off the film's composition", "475 to 500 °C": "self-limited growth, off the film's composition; a dose converts or removes nearly all of the main solid within reach, so the amounts may depend on that assumed depth", "525 °C": "unlimited growth, off the film's composition, with solid C favoured; a dose converts or removes nearly all of the main solid within reach, so the amounts may depend on that assumed depth", "550 to 600 °C": "unlimited growth, with solid C favoured; a dose converts or removes nearly all of the main solid within reach, so the amounts may depend on that assumed depth", "625 to 650 °C": "unlimited growth, with solid HfC favoured"}}, "one_simulated_cycle": {"about": "Cycle 6 of rev-vdW-DF2's simulation at 450 °C, on each nm². Only the largest amounts are given.", "doses": [{"dose": "Hf(N(CH3)2)3Cp", "gases_given_off_less_taken_up": {"H2(g)": 0.9, "HCN(g)": 0.54, "C2H4(g)": 0.21, "Hf(N(CH3)2)3Cp(g)": -0.19, "C2H2(g)": 0.056, "CH3(g)": 0.047, "CH3NCH2(g)": 0.028}, "left_after_its_purge": {"cyclo[CCHCHCHCH]*": 2.6}, "change_in_solids": {"HfN(s)": 0.68, "Hf3N4(s)": -0.17}}, {"dose": "NH3", "gases_given_off_less_taken_up": {"H2(g)": 550, "NH3(g)": -370, "N2(g)": 180, "CpH(g)": 0.05, "HCN(g)": 0.007}, "left_after_its_purge": {"cyclo[CCHCHCHCH]*": 2.5}, "change_in_solids": {"HfN(s)": -1.8, "Hf3N4(s)": 0.61}}, {"dose": "H2", "gases_given_off_less_taken_up": {"H2(g)": -0.7, "NH3(g)": 0.38, "CpH(g)": 0.088, "C2H4(g)": 0.02, "CH3CHCH2(g)": 0.0091}, "left_after_its_purge": {"cyclo[CCHCHCHCH]*": 2.4}, "change_in_solids": {"HfN(s)": 1.2, "Hf3N4(s)": -0.39}}]}, "simulated_window_up_to_400_°C": {"rev-vdW-DF2": "none", "r²SCAN+rVV10": "none", "optB88-vdW": "none", "RPBE": "none", "agreement": "No functional has one.", "rev-vdW-DF2, if every adsorbate crowds every other": "none"}}